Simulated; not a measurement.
{"film": "amorphous In–Zn oxide (In:Zn = 1:1)", "defect": "one or two trapped holes", "method": "Plane-wave PAW DFT in our DFT code, at the one k-point (¼, ¼, ¼) and at the film's own fixed lattice. r²SCAN found the structures, with the middle of a smooth cutoff at 330 eV in the searches and then at 540 eV. HSE06, DD-PBE0 and HISS are single points at those structures, at 510 eV. DD-PBE0 has 1/ε∞ = 0.248 of exact exchange, by the film's calculated ε∞, and HISS is a double range-separated hybrid. An even number of electrons was relaxed without spin, and then tested for a lower magnetic state in r²SCAN, but not in the hybrids. \"HSE06, relaxed\" is no single point, but has each structure converged again in HSE06. At each charge DFT relaxed starting structures about the site. Where a first round of those gave a form of the wanted sort, with an even number of electrons, a learned potential proposed more. The lowest form of that sort was taken, which needn't be the lowest in the cell. Where hops were searched, it then settled, step by step, into any lower minimum that it reaches with its charge kept, either over less than 0.2 eV or, if that minimum is no hop away, by a way no higher than its lowest hop. The film wasn't annealed about it. No atom comes or goes, and charge 0 is the perfect film. At +2 two O are bonded, as a peroxide. The first starts lay within about 3.5 Å of the chosen O, and were followed wherever they relaxed to. At +1 one hole is trapped, within 4.2 Å of the chosen O, and may lie on other atoms. A single hole counts as trapped if two atoms have at least 0.45 of its spin in r²SCAN, by Hirshfeld's moments. r²SCAN tends to spread a hole, and to distort the film too little about it. It may find none where a hybrid would, and the hybrids' single points may bind one too weakly. That, or a missed form, would make the correlation energy U too low. So a hole was also relaxed in HSE06 directly, with the metals pushed back from one O near the defect, and the spin set there. It began from r²SCAN's lowest minimum, or from the form with no hole, and r²SCAN's starts may include its result. In \"HSE06, relaxed\", levels and comparisons between sites take the lower of the two forms, unless that hole went over 4.2 Å away. Where it's over 0.1 eV the lower, those comparisons leave out the other methods' values that involve this charge, as a film's means always do. They leave out those values in every method where HSE06's hole didn't stay at the defect, and r²SCAN's lies over 0.2 eV above one that spread or went elsewhere. A formation energy has the Fermi level at the same method's conduction edge and has Kumagai and Oba's correction for a charge's images. A level (q/q′) is the Fermi level at which those charges' lowest forms tie. Unless they say otherwise, levels are counted from the same method's conduction edge in the perfect cell, with its atoms at rest, so a positive one is in the band. The valence edge is that cell's highest filled level, and a level under it means that the holes would rather be in the band. Two charges' forms may lie at different places, and what is calculated from both then includes the energy of that move. A site that has no such form, as one that traps nothing, has no value. Two sites that lead to one form count once. Each quantity is over the sites that have it in all the methods shown, if there are at least four, and a method that lacks over a fifth of its sites isn't shown. Any groups are by the metals about the defect's anion, or for a level or a filling about the O that was taken out.", "film's_making": "The film is modelled by 7 cubic, periodic and stoichiometric cells of 162 atoms, with no surface and no hydrogen of their own. A learned potential cooled each from a melt, at 10 K/ps from 1,900 to 700 K, at no pressure. 5 more of this film's cells were dropped for beginning to crystallise. r²SCAN relaxed the cells to zero pressure, though a cube keeps a shear stress of about 1 GPa, and aged them: it put a vacancy (neutral, and +2) or a proton at each O, or a hydride beside each metal atom, relaxed, undid that and relaxed again, and kept any form that was over 0.04 eV lower with no O–O or metal–metal bond. A wider search can still find lower ones. A sputtered or ALD film isn't made so, and its structure may differ.", "known_errors": {"levels": "At 30 sites of ten such defects in three compositions, r²SCAN's search was repeated with up to twice the starts and other random shakes. Of their 55 forms, 51 kept their energy within 0.05 eV. The other four differed by 0.3 to 0.5 eV (20 to 35% of r²SCAN's mean gap), two each way, so a search can miss a lower form. In cells four times as large, relaxed again in r²SCAN at the lower cutoff and with no new search, 55 formation energies moved by 0.13 eV, and 39 levels by 0.12 (root mean squares; both about 9% of that gap). Those of charged added O, of two holes and of two trapped electrons moved by up to 0.5. One lone hole spread further there. At the same structures, 16 r²SCAN levels differed in VASP by 0.04 eV, and 47 formation energies by 0.08 (root mean squares; 3 and 6% of that gap). From each method's conduction edge, 27 two-electron levels of added O, and of N, F or Cl in an O's place, lay on average 0.60 eV higher in r²SCAN than in the RPA with G₀W₀'s edge, and 0.42 higher in HSE06 (20 and 14% of G₀W₀'s gap). DD-PBE0's and HISS's differed from the RPA's by 2 and 4% of it (root mean squares)."}, "lab_check": {"levels": "No energy or level of this defect in an amorphous film was compared with a measurement, so those and their trends with composition are unchecked. We found no sound measured energy of a peroxide of In, Ga or Zn. In crystals, the enthalpies of making Li₂O₂, SrO₂ and BaO₂ from their metals' oxides and O₂ were compared with measured ones, at 298 K and with r²SCAN's harmonic modes. HSE06's were too high by 0.29 eV for each added O (a root mean square; 49% of their size), which misses our bar of 0.2 eV, DD-PBE0's by 49%, HISS's by 41% and r²SCAN's by 27%. HSE06's changes between metals were off by 17% of the measured changes, within our bar of 50%. In crystalline β-Ga₂O₃ a spin resonance is put down to a hole that traps itself on one O, though that is disputed. r²SCAN's search found none there, which is a miss. HSE06's direct relaxation was added after that, and so doesn't count, but traps one, with its level 0.14 eV (3% of the gap) over the valence edge. HSE06's gap of amorphous InGaZnO₄ is 21% under measured ones, and DD-PBE0's and HISS's are 8 to 9% over."}, "density_g/cm³": 6.32, "sites": "7 in 7 cells, each an O that was chosen for having the largest share of its cell's highest filled level in r²SCAN", "of_which_are_in_a_lower_form_of_their_cell,_to_which_the_defect_led,_and_needn't_be_typical": 1, "mean_gap_eV": {"r²SCAN": 0.9, "HSE06": 1.97, "DD-PBE0": 2.63, "HISS": 2.85, "HSE06, relaxed": 2.03}, "sites_with_a_form_from_r²SCAN's_search,_by_charge": {"+2": 7, "+1": 3}, "the level (+2/0) from the conduction edge, in eV": {"sites": 6, "mean": {"r²SCAN": -1.01, "HSE06": -1.15, "DD-PBE0": -1.45, "HISS": -1.61, "HSE06, relaxed": -1.18}, "standard_deviation": {"r²SCAN": 0.21, "HSE06": 0.25, "DD-PBE0": 0.25, "HISS": 0.32, "HSE06, relaxed": 0.25}, "least": {"r²SCAN": -1.27, "HSE06": -1.46, "DD-PBE0": -1.76, "HISS": -1.97, "HSE06, relaxed": -1.49}, "most": {"r²SCAN": -0.79, "HSE06": -0.91, "DD-PBE0": -1.2, "HISS": -1.28, "HSE06, relaxed": -0.91}}, "the level (+2/+1) from the conduction edge, in eV": {"sites": 5, "mean": {"HSE06, relaxed": -0.7}, "standard_deviation": {"HSE06, relaxed": 0.43}, "least": {"HSE06, relaxed": -1.34}, "most": {"HSE06, relaxed": -0.34}, "note": "Those that have it needn't be typical."}, "the level (+1/0) from the conduction edge, in eV": {"sites": 6, "mean": {"HSE06, relaxed": -1.6}, "standard_deviation": {"HSE06, relaxed": 0.13}, "least": {"HSE06, relaxed": -1.84}, "most": {"HSE06, relaxed": -1.47}}, "the level (+2/0) over the valence edge, in eV": {"sites": 6, "mean": {"r²SCAN": -0.11, "HSE06": 0.81, "DD-PBE0": 1.18, "HISS": 1.24, "HSE06, relaxed": 0.85}, "standard_deviation": {"r²SCAN": 0.18, "HSE06": 0.23, "DD-PBE0": 0.23, "HISS": 0.29, "HSE06, relaxed": 0.25}, "least": {"r²SCAN": -0.34, "HSE06": 0.5, "DD-PBE0": 0.87, "HISS": 0.86, "HSE06, relaxed": 0.53}, "most": {"r²SCAN": 0.1, "HSE06": 1.09, "DD-PBE0": 1.46, "HISS": 1.54, "HSE06, relaxed": 1.13}}, "the level (+2/+1) over the valence edge, in eV": {"sites": 5, "mean": {"HSE06, relaxed": 1.34}, "standard_deviation": {"HSE06, relaxed": 0.39}, "least": {"HSE06, relaxed": 0.78}, "most": {"HSE06, relaxed": 1.65}, "note": "Those that have it needn't be typical."}, "the level (+1/0) over the valence edge, in eV": {"sites": 6, "mean": {"HSE06, relaxed": 0.44}, "standard_deviation": {"HSE06, relaxed": 0.13}, "least": {"HSE06, relaxed": 0.2}, "most": {"HSE06, relaxed": 0.61}}, "the correlation energy U, which is the second electron's level less the first's, in eV": {"sites": 5, "mean": {"HSE06, relaxed": -0.85}, "standard_deviation": {"HSE06, relaxed": 0.36}, "least": {"HSE06, relaxed": -1.15}, "most": {"HSE06, relaxed": -0.29}, "note": "Those that have it needn't be typical."}, "the formation energy at charge +2, in eV": {"sites": 6, "mean": {"r²SCAN": 2.02, "HSE06": 2.31, "DD-PBE0": 2.9, "HISS": 3.22, "HSE06, relaxed": 2.36}, "standard_deviation": {"r²SCAN": 0.43, "HSE06": 0.5, "DD-PBE0": 0.5, "HISS": 0.63, "HSE06, relaxed": 0.51}, "least": {"r²SCAN": 1.58, "HSE06": 1.81, "DD-PBE0": 2.41, "HISS": 2.56, "HSE06, relaxed": 1.82}, "most": {"r²SCAN": 2.54, "HSE06": 2.92, "DD-PBE0": 3.52, "HISS": 3.94, "HSE06, relaxed": 2.98}}, "the formation energy at charge +1, in eV": {"sites": 6, "mean": {"HSE06, relaxed": 1.6}, "standard_deviation": {"HSE06, relaxed": 0.13}, "least": {"HSE06, relaxed": 1.47}, "most": {"HSE06, relaxed": 1.84}}}